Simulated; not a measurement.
{"formula": "Ba2La2CoTe2O12", "space_group": "R-3", "property": "surface energy and band edges", "of": {"face": "(0 1 -1 5)", "termination": "LaO2, with Ba at 0.46 Å beneath it as cut"}, "method": {"name": "r²SCAN+U (U = 2.3 eV on Co) on a slab, with HSE06 for the band edges that are marked so", "program": "dft", "known_error": "Magnets with a gap are untested, and on ten faces of other crystals ionisation energies were on average 0.8 eV too low in r²SCAN and 0.4 eV off in HSE06, and up to 1.7 and 1.1 too low. No slab in those tests had a U."}, "notes": ["The slab was started in the crystal's magnetic order, and no other was tried at the face.", "The band edges are the crystal's own, and leave out the face's states in the gap.", "The moments are sizes, for each element's outermost atoms, however deep those lie. Each is within a sphere whose radius is about 0.4 of its atom's shortest bond, so a change in that bond at the face changes the value by that alone.", "The cut breaks 11.3 Ba–O (2.70 to 3.30 Å), 11.3 La–O (2.51 to 2.74 Å), 2.8 Co–O (2.11 Å) and 2.8 Te–O (1.90 Å) bonds per nm², for the two new faces together.", "In the slab's middle, the orbitals that have a U started from the crystal's own filling. Near its faces they went on from a thinner slab's, which had started from that too. The free atoms were slightly shaken. The outer ions' other fillings weren't searched, and one may lie lower.", "The slab is bare and stoichiometric. A learned potential (PET-OMat) chose its cut and starting positions, from which r²SCAN+U relaxed it, with its middle held. A reconstruction may have been missed.", "The values leave out spin–orbit coupling.", "The remaining notes are on the crystal's structure and ground state.", "In our tests on oxides, the gap in r²SCAN with a U missed measured ones by 0.5 eV on average, and was about as often too wide as too narrow.", "r²SCAN+U can choose the wrong magnetic order, or give one to a crystal that really has none."], "caution": "Some of these results are doubtful; see the notes after them.", "structure": {"cell": {"a": 5.721, "c": 27.725}, "sites": [["Ba", "6c", 0, 0, 0.1367], ["La", "6c", 0, 0, 0.2894], ["Co", "3a", 0, 0, 0], ["Te", "6c", 0, 0, 0.4147], ["O", "18f", -0.0042, 0.4576, 0.8846], ["O", "18f", 0.0289, 0.5768, 0.2958]], "relaxed_in": "r²SCAN+U (U = 2.3 eV on Co)", "starting_structure": "a calculated one from the Open Quantum Materials Database", "slab": {"atoms": 114, "thickness_A": 22.2, "surface_cell": {"a": 5.72, "b": 12.72, "gamma": 77.0}}}, "values": {"surface_energy_J_per_m2": 1.28, "ionisation_energy_eV": 4.98, "electron_affinity_eV": 1.78, "ionisation_energy_hse06_eV": 5.42, "electron_affinity_hse06_eV": 1.41, "gap_at_face_eV": 1.56, "filled_surface_states_above_valence_top_eV": 0.17, "empty_surface_states_below_conduction_bottom_eV": 1.47, "tensile_surface_stress_averaged_over_directions_N_per_m": 1.1, "outer_atoms_move_out_from_slab_middle_A": {"O": 0.02, "La": -0.2}, "moment_within_spheres_of_topmost_atoms_μB": {"Co": 2.55}, "their_moment_within_spheres_in_the_crystal_μB": {"Co": 2.62}}, "ground_state": {"method": "r²SCAN+U", "program": "dft", "energy_above_hull_meV_per_atom": 0, "magnetic_order": "antiferromagnetic"}, "notes_on_the_results": {"notes": ["In HSE06 the crystal and the slab may have their open shells in different states, so its band edges are less sure.", "Another cut of this face gives 1.36 J/m²."]}, "run_times": {"this_property": ["The learned potential PET-OMat, first guess at the structure, which DFT may not use (38 atoms): 12 s on 4 vCPUs (AMD EPYC).", "The learned potential PET-OMat, screening and relaxations of candidate slabs, 5 runs: from 12 s (at most 96 atoms) to 12 min (at most 200 atoms, 7 faces) on 16 vCPUs (Intel Xeon), summing to 21 min.", "r²SCAN+U relaxation in a fixed cell, 10 runs (spin-polarised): from 2.1 min (38 atoms, 32 k-points, 5 steps) to 11 min (114 atoms, 6 k-points, cell with vacuum, 7 steps) on 16 vCPUs (AMD EPYC), summing to 55 min.", "r²SCAN+U relaxation in a fixed cell (190 atoms, 4 k-points, spin-polarised, cell with vacuum, 7 steps): 11 min on 32 vCPUs (AMD EPYC).", "r²SCAN+U single point, 15 runs (spin-polarised): from 22 s (38 atoms, 36 k-points) to 11 min (190 atoms, 6 k-points, cell with vacuum) on 16 vCPUs (AMD EPYC), summing to 43 min.", "r²SCAN+U single point with band energies, 6 runs (spin-polarised): from 12 s (38 atoms, 12 k-points, bands at 1 k-point) to 32 min (190 atoms, 6 k-points, bands at 14 k-points, cell with vacuum) on 16 vCPUs (AMD EPYC), summing to 66 min.", "HSE06 single point (38 atoms, 12 k-points, spin-polarised): 1.8 min on 16 vCPUs (AMD EPYC).", "HSE06 single point, 3 runs (76 atoms, spin-polarised, cell with vacuum): from 1.9 h to 3.4 h (both of those: 3 k-points) on 32 vCPUs (AMD EPYC), summing to 8.1 h.", "HSE06 single point, out of memory (114 atoms, 4 k-points, spin-polarised, cell with vacuum): 77 s on 16 vCPUs (AMD EPYC).", "Together these used 315 vCPU-hours.", "These runs were for 4 cuts of its faces together."]}}